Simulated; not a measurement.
{"material": "amorphous P₀.₆Ti₀.₄O₂.₃ on GaN", "family": "amorphous insulators on GaN and silicon carbide", "design": {"channel": "GaN", "host": "P", "guest": "Ti", "share": 0.4, "nitrogen": 0}, "what": "one cell of amorphous P₀.₆Ti₀.₄O₂.₃", "formula": "Ti13O76P20", "method": "Quenched from the melt with the learned potential PET-MAD, which also gave the vibrations, and relaxed with its cell in r²SCAN (our DFT code). The gap with vibrations is from one snapshot, so its difference from the gap at rest is noisy. A gap is at Γ. It passes over one filled level for every 20 anions, and up to as many empty ones that are spread over fewer than ten atoms. The optical permittivity is from r²SCAN in VASP.", "check_against_measurements": {"summary": "Barriers for holes were compared with 18 photoemission values from three groups, mostly of simple oxides on GaN. A change of insulator within one group's values was 0.63 eV off, against 1.03 eV for predicting no change, but among the metal oxides alone it was hardly better than predicting no change. Barriers for electrons failed the same check (1.6 eV off, no better than no change), and oxynitrides, the interface's own dipole and the other properties are unchecked.", "properties": {"barrier for holes": {"bar": "missed, with an error in a change of 0.63 eV, where 0.5 was allowed and predicting no change gives 1.03", "least_change_taken_as_resolved": "0.65 eV"}}, "failed": {"barrier for electrons": "an error in a change of 1.63 eV, against a bar of 0.50 and 1.60 for predicting no change"}}, "known_limit": "Against 12 measured cases on GaN and SiC, ten of this method's conduction edges were within about 0.8 eV, as often high as low. MgO's was about 3 eV too low, and that of an oxide of Al and Ti 1.5 eV too high. So a change in the barrier for electrons between insulators was no better than predicting none.", "caveats": ["By our own rule, a cell is partly crystallised if its cations' strongest Bragg peak is over half a perfect crystal's. Glassy ones have 0.15 to 0.4 of it, and some lie between.", "The hybrid's gaps of these glasses can miss those of real films by about 2 eV either way. Silica's is 9.9 eV against a measured 8.9 (Afanas'ev and Stesmans, 2000), and MgO's barriers on GaN are 2.3 eV for holes and 0.1 for electrons, against a measured 1.2 and 2.8 (Supardan and colleagues, 2019)."], "quench_ps": 13.8, "partly_crystallised": false, "density_g_cm3": 2.412, "optical_permittivity_zz": 2.634, "gap_ev": {"r2scan": 3.068, "hse06": 4.336, "dielectric_dependent_pbe0": 6.417, "dielectric_dependent_pbe0_with_vibrations": 6.384}, "cations": {"P": {"anions_around": 4.0, "median_bond_angstrom": 1.532}, "Ti": {"anions_around": 5.231, "median_bond_angstrom": 1.913}}, "largest_force_left_ev_angstrom": 0.03, "structure_from_learned_potential": {"lattice_angstrom": [[12.278, 0.0, 0.0], [0.0, 12.278, 0.0], [0.0, 0.0, 12.278]], "sites_fractional": [["P", 0.842, 0.8768, 0.7002], ["O", 0.8668, 0.6273, 0.8299], ["O", 0.2147, 0.9323, 0.3886], ["O", 0.9883, 0.2008, 0.4519], ["Ti", 0.6395, 0.0053, 0.7533], ["O", 0.0247, 0.1391, 0.6678], ["O", 0.5556, 0.8453, 0.269], ["Ti", 0.1542, 0.9148, 0.9094], ["O", 0.178, 0.591, 0.0182], ["O", 0.1533, 0.749, 0.5528], ["O", 0.5317, 0.671, 0.9444], ["O", 0.8278, 0.2893, 0.0339], ["O", 0.6637, 0.0758, 0.6224], ["Ti", 0.8365, 0.3253, 0.6896], ["O", 0.0607, 0.6316, 0.7023], ["P", 0.0901, 0.2367, 0.3908], ["O", 0.9255, 0.1214, 0.8472], ["O", 0.3256, 0.1921, 0.0778], ["O", 0.8679, 0.8898, 0.2171], ["O", 0.6387, 0.5108, 0.6918], ["O", 0.6749, 0.4781, 0.4872], ["O", 0.6177, 0.4404, 0.0798], ["O", 0.5425, 0.4221, 0.8511], ["O", 0.1029, 0.2096, 0.0707], ["P", 0.8068, 0.942, 0.1217], ["O", 0.098, 0.8331, 0.7949], ["P", 0.0879, 0.2952, 0.1565], ["O", 0.6505, 0.2085, 0.4638], ["O", 0.0474, 0.2397, 0.2634], ["O", 0.536, 0.1299, 0.791], ["O", 0.1814, 0.7965, 0.0033], ["O", 0.7838, 0.635, 0.0231], ["P", 0.6489, 0.4455, 0.7956], ["Ti", 0.9887, 0.7366, 0.7872], ["O", 0.7156, 0.3402, 0.778], ["P", 0.4845, 0.7492, 0.0192], ["P", 0.0114, 0.1853, 0.7826], ["O", 0.2613, 0.5952, 0.6597], ["O", 0.7634, 0.6438, 0.5922], ["O", 0.2139, 0.3618, 0.9665], ["O", 0.8515, 0.0503, 0.08], ["P", 0.5814, 0.7215, 0.321], ["O", 0.8976, 0.4754, 0.9704], ["O", 0.3024, 0.9302, 0.8198], ["Ti", 0.2215, 0.2217, 0.9559], ["P", 0.1098, 0.6945, 0.0222], ["O", 0.3533, 0.2053, 0.8615], ["O", 0.7335, 0.0275, 0.8562], ["O", 0.6847, 0.9667, 0.1672], ["P", 0.7273, 0.5316, 0.5798], ["P", 0.8766, 0.3897, 0.0715], ["O", 0.4388, 0.0375, 0.9422], ["P", 0.4139, 0.928, 0.8677], ["O", 0.2447, 0.0204, 0.2096], ["O", 0.3922, 0.4456, 0.0487], ["P", 0.1712, 0.0268, 0.4692], ["O", 0.8826, 0.874, 0.8227], ["O", 0.5793, 0.8311, 0.0657], ["O", 0.0567, 0.7052, 0.1375], ["O", 0.2876, 0.5594, 0.2011], ["Ti", 0.8768, 0.9978, 0.9271], ["Ti", 0.5222, 0.3859, 0.0036], ["O", 0.9972, 0.38, 0.1191], ["O", 0.0811, 0.8965, 0.2386], ["O", 0.2297, 0.0308, 0.9882], ["O", 0.6475, 0.7358, 0.4172], ["O", 0.4185, 0.7145, 0.1165], ["Ti", 0.2554, 0.468, 0.0788], ["P", 0.2009, 0.9169, 0.2612], ["O", 0.1662, 0.1294, 0.3878], ["O", 0.4645, 0.6765, 0.3312], ["O", 0.8867, 0.979, 0.6463], ["O", 0.0192, 0.6913, 0.9395], ["O", 0.7145, 0.5103, 0.8856], ["Ti", 0.3359, 0.6807, 0.2506], ["O", 0.9057, 0.7778, 0.6599], ["P", 0.7208, 0.1412, 0.5305], ["P", 0.1555, 0.6309, 0.6224], ["O", 0.5243, 0.2258, 0.9744], ["P", 0.8203, 0.5685, 0.9239], ["O", 0.2342, 0.6786, 0.3746], ["P", 0.1328, 0.6858, 0.4413], ["O", 0.4082, 0.8409, 0.9625], ["O", 0.1203, 0.1872, 0.8412], ["O", 0.4792, 0.9919, 0.1521], ["O", 0.2417, 0.0384, 0.5628], ["Ti", 0.9744, 0.7756, 0.2418], ["O", 0.2729, 0.823, 0.2268], ["O", 0.634, 0.6582, 0.2231], ["Ti", 0.3337, 0.0536, 0.088], ["O", 0.823, 0.4592, 0.1613], ["O", 0.1476, 0.3356, 0.4199], ["O", 0.862, 0.6741, 0.2329], ["O", 0.8142, 0.2074, 0.602], ["O", 0.964, 0.3029, 0.7684], ["O", 0.5118, 0.9136, 0.7965], ["O", 0.8266, 0.4516, 0.6245], ["P", 0.5698, 0.9117, 0.1639], ["O", 0.1849, 0.3682, 0.1791], ["O", 0.0494, 0.9965, 0.4876], ["P", 0.4661, 0.1611, 0.8862], ["O", 0.0344, 0.7271, 0.3776], ["O", 0.8057, 0.0663, 0.4721], ["O", 0.1096, 0.5764, 0.507], ["Ti", 0.7595, 0.5967, 0.1679], ["O", 0.8048, 0.8721, 0.0204], ["O", 0.7181, 0.8772, 0.6984], ["Ti", 0.94, 0.0838, 0.5468], ["O", 0.0229, 0.9619, 0.9504]]}, "structure_after_r2scan": {"lattice_angstrom": [[11.814, -0.0, -0.755], [-0.0, 12.078, 0.061], [-0.755, 0.061, 11.908]], "sites_fractional": [["P", 0.8254, 0.8755, 0.6788], ["O", 0.8476, 0.6325, 0.8119], ["O", 0.2216, 0.9424, 0.415], ["O", 0.9652, 0.205, 0.4293], ["Ti", 0.6204, 0.0088, 0.7269], ["O", 0.0039, 0.1547, 0.6563], ["O", 0.6339, 0.861, 0.2898], ["Ti", 0.1647, 0.9115, 0.9017], ["O", 0.2128, 0.5894, 0.0263], ["O", 0.1971, 0.724, 0.5795], ["O", 0.5263, 0.6518, 0.9827], ["O", 0.7493, 0.3166, 0.0282], ["O", 0.6277, 0.0861, 0.5915], ["Ti", 0.797, 0.3448, 0.6766], ["O", 0.0523, 0.6208, 0.6899], ["P", 0.0723, 0.2434, 0.3813], ["O", 0.9124, 0.1423, 0.8367], ["O", 0.3507, 0.1915, 0.0953], ["O", 0.8853, 0.8795, 0.2131], ["O", 0.5509, 0.4693, 0.6767], ["O", 0.5808, 0.507, 0.4691], ["O", 0.6463, 0.4804, 0.1075], ["O", 0.5244, 0.4057, 0.8758], ["O", 0.1293, 0.2, 0.0786], ["P", 0.832, 0.9468, 0.1129], ["O", 0.096, 0.8225, 0.787], ["P", 0.0785, 0.2919, 0.1384], ["O", 0.602, 0.2108, 0.4162], ["O", 0.0287, 0.2484, 0.2451], ["O", 0.5287, 0.1347, 0.7856], ["O", 0.19, 0.7963, 0.0095], ["O", 0.7805, 0.6389, 0.0091], ["P", 0.6065, 0.4357, 0.7933], ["Ti", 0.9812, 0.7261, 0.773], ["O", 0.694, 0.3423, 0.7832], ["P", 0.4882, 0.7474, 0.0402], ["P", 0.9963, 0.205, 0.7726], ["O", 0.264, 0.5719, 0.7346], ["O", 0.6401, 0.6524, 0.6314], ["O", 0.2345, 0.3647, 0.9754], ["O", 0.8864, 0.0525, 0.0737], ["P", 0.643, 0.7313, 0.3409], ["O", 0.863, 0.4652, 0.9401], ["O", 0.2965, 0.9359, 0.8096], ["Ti", 0.2351, 0.2218, 0.9609], ["P", 0.1275, 0.6857, 0.024], ["O", 0.3562, 0.2025, 0.8677], ["O", 0.7305, 0.0314, 0.8326], ["O", 0.7107, 0.9882, 0.15], ["P", 0.6292, 0.5428, 0.5816], ["P", 0.8515, 0.3876, 0.0502], ["O", 0.4575, 0.0293, 0.9438], ["P", 0.4173, 0.9253, 0.8628], ["O", 0.2723, 0.013, 0.2318], ["O", 0.4303, 0.41, 0.0799], ["P", 0.1635, 0.0384, 0.4796], ["O", 0.8764, 0.871, 0.8073], ["O", 0.5949, 0.8307, 0.0789], ["O", 0.0776, 0.6878, 0.1373], ["O", 0.3404, 0.5482, 0.2219], ["Ti", 0.8814, 0.0013, 0.9109], ["Ti", 0.5592, 0.3725, 0.0339], ["O", 0.9669, 0.3226, 0.054], ["O", 0.0976, 0.8917, 0.2363], ["O", 0.2467, 0.0282, 0.9929], ["O", 0.7345, 0.7297, 0.4335], ["O", 0.4232, 0.7383, 0.1404], ["Ti", 0.2817, 0.4622, 0.0973], ["P", 0.2184, 0.9141, 0.2847], ["O", 0.1531, 0.1358, 0.3857], ["O", 0.5178, 0.7107, 0.3611], ["O", 0.875, 0.9779, 0.6271], ["O", 0.0318, 0.6712, 0.9289], ["O", 0.6736, 0.5373, 0.8514], ["Ti", 0.376, 0.6779, 0.2859], ["O", 0.8803, 0.7708, 0.6392], ["P", 0.6815, 0.153, 0.4996], ["P", 0.171, 0.6104, 0.653], ["O", 0.5473, 0.2129, 0.9885], ["P", 0.7953, 0.576, 0.9022], ["O", 0.2903, 0.6426, 0.413], ["P", 0.1817, 0.6577, 0.4632], ["O", 0.4137, 0.8317, 0.9548], ["O", 0.1143, 0.2091, 0.8382], ["O", 0.5036, 0.9909, 0.1722], ["O", 0.2304, 0.0641, 0.5863], ["Ti", 0.9953, 0.754, 0.2437], ["O", 0.2939, 0.8131, 0.2812], ["O", 0.658, 0.6642, 0.2339], ["Ti", 0.3522, 0.0511, 0.1103], ["O", 0.8646, 0.4632, 0.1519], ["O", 0.1303, 0.3443, 0.4195], ["O", 0.8838, 0.6607, 0.2342], ["O", 0.7708, 0.2315, 0.5789], ["O", 0.9455, 0.3244, 0.7481], ["O", 0.5065, 0.9095, 0.7859], ["O", 0.7513, 0.4734, 0.6168], ["P", 0.6058, 0.9188, 0.1749], ["O", 0.155, 0.3921, 0.1658], ["O", 0.0375, 0.0007, 0.4809], ["P", 0.4759, 0.1555, 0.8914], ["O", 0.0845, 0.7051, 0.3822], ["O", 0.7733, 0.0803, 0.4509], ["O", 0.1492, 0.5491, 0.529], ["Ti", 0.754, 0.5838, 0.1528], ["O", 0.8129, 0.881, 0.0043], ["O", 0.6963, 0.8836, 0.668], ["Ti", 0.9219, 0.088, 0.5291], ["O", 0.0349, 0.974, 0.9265]]}, "run_times": ["r²SCAN and HSE06 on the channel's crystal in our DFT code (4 atoms): 11 s on 16 vCPUs (Intel Xeon).", "melt, quench and vibrations of the glass with PET-MAD, 6 runs (109 atoms): 1,399 to 1,584 s each on 4 vCPUs (AMD EPYC, Intel Xeon).", "r²SCAN relaxation of the glass in our DFT code, 6 runs (109 atoms): 301 to 1,093 s each on 16 vCPUs (AMD EPYC, Intel Xeon).", "levels of the glass in our DFT code, once with HSE06 and twice with dielectric-dependent PBE0, 6 runs (109 atoms): 375 to 1,435 s each on 16 vCPUs (AMD EPYC, Intel Xeon).", "melt and quench of the insulator on the channel with PET-MAD, 10 runs (286 atoms): 1,087 to 2,784 s each on 16 vCPUs (AMD EPYC, Intel Xeon).", "r²SCAN relaxation of the stack in our DFT code, 10 runs (376 atoms): 444 to 765 s each on 16 vCPUs (AMD EPYC, Intel Xeon)."]}